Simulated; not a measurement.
{"formula": "Mg6CrO8", "space_group": "Fm-3m", "property": "refractive index and optical absorption", "method": {"name": "r²SCAN+U by independent particles, moved to HSE06's gap, without excitons, local fields, phonons or spin–orbit coupling", "program": "dft", "known_error": "We have no test on magnets, and in our tests on 54 other crystals with direct gaps over 1.2 eV, it missed the refractive index measured below the gap by 3% on average."}, "notes": ["The onsets share the error of HSE06's gap. In our tests on 44 magnetic insulators of 3d metals, HSE06 missed the measured gap, mostly an edge of absorption, by 0.7 eV on average, and was usually too wide.", "The remaining notes are on the crystal's structure and ground state.", "r²SCAN+U can choose the wrong magnetic order, or give one to a crystal that really has none."], "caution": "Some of these results are doubtful; see the notes after them.", "values": {"refractive_index_at_long_wavelengths": 1.83, "electronic_permittivity": 3.33, "refractive_index_at_589_nm": 1.88, "abbe_number": 17, "onset_of_direct_absorption_at_1_per_μm_eV": 2.9, "onset_above_band_gap_eV": 0.06, "onset_of_direct_absorption_at_10_per_μm_eV": 3.14, "direct_absorption_at_589_nm_per_μm": 0, "efficiency_of_an_ideal_solar_cell_0.5_μm_thick_by_direct_absorption_percent": 4.5}, "structure": {"cell": {"a": 8.378}, "sites": [["Mg", "24d", 0, 0.25, 0.25], ["Cr", "4a", 0, 0, 0], ["O", "8c", 0.25, 0.25, 0.25], ["O", "24e", 0.2294, 0, 0]], "relaxed_in": "r²SCAN+U (U = 1 eV on Cr)", "starting_structure": "a calculated one from the Alexandria database"}, "ground_state": {"method": "r²SCAN+U", "program": "dft", "energy_above_hull_meV_per_atom": 26, "magnetic_order": "ferromagnetic", "kind_of_order_is_decided_in_this_method": false}, "notes_on_the_results": {"notes": ["Every transition is moved up by 1.81 eV, which makes the least direct gap 2.88 eV, as in HSE06. The band gap in HSE06 is 2.84 eV, and without phonons nothing is absorbed between the two.", "The transition across r²SCAN+U's least direct gap, at L, is forbidden or nearly so: its Kane energy 2|p|²/m is under 0.01 eV. No transition at that point up to 3.0 eV higher has a mean Kane energy of 1 eV.", "The polarisations' onsets lie close together: their spread, from where one reaches 1 per μm to where all do, is 0.05 eV.", "Up to 10 eV, the mean ε₂, smoothed, has 5 peaks, of which the lowest in energy and the most prominent are 0.70 at 3.1 eV, 1.1 at 4.8 eV, 3.4 at 7.4 eV and 3.7 at 8.2 eV.", "Sunlight (AM1.5G) offers 2.8 mA/cm² above the band gap of 2.84 eV, of which a film 500 nm thick on a mirror, with no reflection at its front, absorbs 1.9. With only the radiative loss of a perfect absorber with that gap, a film's efficiency would be 4.5%. That is as uncertain as the absorption near the edge.", "The shift exceeds the gap that it corrects, so the strength of the absorption near the edge is uncertain. Where that absorption is strong, the index is uncertain too, even at long wavelengths. In a magnet one shift for all transitions is crude, and those within an ion's own shell, which colour many such crystals, are missing. Its magnetic order, with its orbitals, has less symmetry than the given structure, and so adds to any difference between polarisations. Domains, or warmth, would average that part out.", "The order of its spins splits polarisations that the given structure makes alike, so the spread of the onsets is unsure, and the birefringence may owe something to that order.", "The remaining notes are on the crystal's structure and ground state.", "The magnetic order is undecided, since the lowest states are too close to rank with confidence.", "The gap depends on the order: in r²SCAN+U and on the same k-points, another state, with opposed spins and no net moment, has a gap that is 0.12 eV wider.", "In our tests on oxides of tetravalent or pentavalent Cr, so narrow a gap in r²SCAN with a U was typically a quarter of HSE06's. So it may be several times too narrow, though the only one that we could set against measurement was too wide."]}, "run_times": {"this_property": ["HSE06 single point (15 atoms, 4×4×4 k-mesh, spin-polarised): 19 s on 16 vCPUs (AMD EPYC).", "r²SCAN+U single point with independent-particle optics, 2 runs (15 atoms, 400 k-points, spin-polarised): 20 s (1 k-point for the optics, 24 empty bands) and 1.8 min (42 empty bands) on 16 vCPUs (AMD EPYC).", "Together these used 39 vCPU-minutes."]}}